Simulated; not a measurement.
{"formula": "Sc4IrPt3", "space_group": "Pmmm", "property": "electric field gradients and quadrupole couplings", "method": {"name": "r²SCAN", "program": "dft", "known_error": "These runs use's own PAW data, which differ from the ground state's."}, "notes": ["The gradients are for atoms at rest. Vzz is the tensor's principal value of largest size. A coupling is the size of eQVzz/h, for the isotope's tabulated quadrupole moment Q (Stone, IAEA, INDC(NDS)-0833, 2021). A site's number counts its element's sites in the structure's order.", "Spin–orbit coupling is left out, which can move the gradients at and beside Ir and Pt. In our tests it moved some heavy elements' by next to nothing, and Bi's in Bi₂Se₃ by over half."], "caution": "Some of these results are doubtful; see the notes after them.", "values": {"sites": {"Sc1": {"Vzz_1e21_V_per_m2": -1.17, "asymmetry": 0.03, "isotope": "45Sc", "quadrupole_coupling_size_MHz": 6.21, "highest_NQR_line_MHz": 1.33}, "Sc2": {"Vzz_1e21_V_per_m2": 0.35, "asymmetry": 0.37, "isotope": "45Sc", "quadrupole_coupling_size_MHz": 1.87, "highest_NQR_line_MHz": 0.396}, "Sc3": {"Vzz_1e21_V_per_m2": -0.67, "asymmetry": 0.41, "isotope": "45Sc", "quadrupole_coupling_size_MHz": 3.57, "highest_NQR_line_MHz": 0.752}, "Ir": {"Vzz_1e21_V_per_m2": -6.33, "asymmetry": 0.45, "Vzz_axis": "along a", "isotope": "191Ir", "quadrupole_coupling_size_MHz": 125, "highest_NQR_line_MHz": 64.5}, "Pt1": {"Vzz_1e21_V_per_m2": 2.32, "asymmetry": 0.64}, "Pt2": {"Vzz_1e21_V_per_m2": null}}}, "structure": {"cell": {"a": 3.198, "b": 4.669, "c": 9.34}, "sites": [["Sc", "1a", 0, 0, 0], ["Sc", "1c", 0, 0, 0.5], ["Sc", "2r", 0, 0.5, 0.2459], ["Ir", "1f", 0.5, 0.5, 0], ["Pt", "1h", 0.5, 0.5, 0.5], ["Pt", "2s", 0.5, 0, 0.2478]], "relaxed_in": "r²SCAN", "starting_structure": "a calculated one from the Alexandria database"}, "ground_state": {"method": "r²SCAN", "program": "dft", "energy_above_hull_meV_per_atom": 21, "magnetic_order": "none"}, "notes_on_the_results": {"notes": ["In 10²¹ V/m², Vzz comes out as −0.25 (asymmetry 0.56) at Pt2. That isn't given as a value, since it changes much with the k-points.", "By Löwdin's projections in the DFT code, Ir's d orbitals hold 8.15 electrons, and dxy + dx²−y² − (dxz + dyz)/2 − dz² is +0.09, with z along the axis of Vzz. These counts move charge from anions to cations, so they compare only between sites with like neighbours, and to about 0.03 electron. A positive imbalance makes Vzz more positive, but uneven p orbitals, which aren't counted, often outweigh it.", "The gradient at Pt1 is what is left of large parts that cancel.", "The gradient at Ir is less sure than the known error says.", "At Sc1, Sc2, Sc3 and Pt1, a coarser mesh of k-points may change the gradient by up to a quarter, or by 0.04 × 10²¹ V/m² where it is small.", "We haven't compared a gradient at Pt1 with measurement, so the known error doesn't cover it."]}, "run_times": {"this_property": ["r²SCAN single point with electric field gradients (8 atoms, 2,808 k-points): 75 s on 4 vCPUs (Intel Xeon).", "r²SCAN single point with electric field gradients on a coarser k-mesh as a check (8 atoms, 1,300 k-points): 66 s on 4 vCPUs (Intel Xeon).", "r²SCAN single point (8 atoms, 616 k-points): 35 s on 4 vCPUs (AMD EPYC).", "Together these used 12 vCPU-minutes."]}}